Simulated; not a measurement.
{"formula": "LuNb0.35Ta0.65O4", "space_group": "C2/c", "property": "random alloy", "of": {"alloy": "LuNb1-xTaxO4", "x": 0.65}, "method": {"name": "r²SCAN on a special quasirandom cell of 120 atoms, at 0 K and without the entropy of mixing; the gap is HSE06's without spin–orbit coupling, self-consistent on one k-point, plus what a dense mesh adds in the end members, and with degenerate band edges averaged", "program": "The DFT code, and icet 4.0 for the arrangement", "known_error": "In our tests on 35 oxides of early transition metals to which it gave over 4 eV, HSE06's gap was always wider than the measured one, mostly an edge of absorption, by 1.0 eV on average; in 15 alloys, mostly of tetrahedral semiconductors, its bowing was 0.2 eV off on average."}, "notes": ["A point with no name holds a band edge of an end member, and in the alloy may lie on a valley's slope.", "The gap with spin–orbit coupling is HSE06's, less the 0.04 eV that the coupling takes from the end members' gaps in r²SCAN, in proportion.", "In our tests two codes' mixing energies differed by up to 1.3 meV per atom, which here would be 0.03 eV in the interaction parameter.", "The distances are means over each shared site's 4 nearest atoms.", "Coordinates of k are in the reciprocal axes of the conventional cell."], "values": {"band_gap_eV": 5.32, "band_gap_with_spin_orbit_eV": 5.28, "gap_type": "indirect", "valence_top_at": "Γ", "conduction_bottom_at": "near k = (0.09, 0, 0.4)", "least_direct_gap_eV": 5.5, "gaps_to_the_conduction_edge_at_other_points_eV": {"near k = (0.01, 0.2, 0.35)": 5.42, "zone-boundary point k = (0, 1, 0)": 5.47, "near k = (0.2, 1, −0.14)": 5.5, "near k = (0.59, 0, −0.61)": 5.53}, "bowing_at_this_x_eV": 1.19, "end_members_gaps_in_this_structure_eV": {"LuNbO4": 5.23, "LuTaO4": 5.75}, "mixing_energy_meV_per_atom": 0.3, "interaction_parameter_eV_per_shared_site": 0.007, "formation_energy_eV_per_atom": -3.488, "density_g_per_cm3": 9.1, "volume_Å3_per_atom": 11.84, "volume_above_vegards_law_percent": 0.0, "mean_nearest_neighbour_distances_Å": {"Nb–O": 1.89, "Ta–O": 1.9}}, "structure": {"cell": {"a": 6.944, "b": 10.831, "c": 5.033, "beta": 131.36}, "sites": [["Lu", "4e", 0, 0.1303, 0.25], [{"Nb": 0.35, "Ta": 0.65}, "4e", 0, 0.6051, 0.25], ["O", "8f", 0.1621, 0.2886, 0.6612], ["O", "8f", 0.2526, 0.0318, 0.7856]], "relaxed_in": "r²SCAN", "starting_structure": "one between the relaxed LuNbO4 and LuTaO4, both begun in the structure of LuNbO4, which is a calculated one from the Materials Project"}, "ground_state": {"method": "r²SCAN", "program": "dft", "energy_above_hull_meV_per_atom": 2}, "notes_on_the_results": {"notes": ["The structure is the supercell's average, in LuNbO4's symmetry, and the atoms lie up to 0.04 Å from its sites. A learned potential took the relaxation's first steps, and DFT finished it.", "The formation energy is relative to hcp Lu (ferromagnetic in r²SCAN, unlike the real metal; the moments lower that metal by about 25 meV per Lu atom), bcc Ta, bcc Nb and O₂ molecules."]}, "run_times": {"this_property": ["r²SCAN single point, 2 runs (12 atoms): 14 s (288 k-points) and 23 s (75 k-points, spin-polarised) on 4 vCPUs.", "r²SCAN relaxation (12 atoms, 75 k-points, 7 steps): 16 s on 4 vCPUs (Intel Xeon Platinum 8488C).", "r²SCAN single point with band energies, 2 runs (12 atoms, 75 k-points): 12 s (bands at 143 k-points) and 12 s (bands at 15 k-points) on 4 vCPUs.", "r²SCAN single point with band energies (12 atoms, 75 k-points, bands at 24 k-points): 3 s on 16 vCPUs (AMD EPYC).", "The learned potential PET-MAD, first guess at the structure, which DFT may not use (12 atoms): 13 s on 4 vCPUs (AMD EPYC).", "r²SCAN single point, 4 runs (12 atoms): from 8 s (80 k-points) to 18 s (288 k-points) on 4 vCPUs (AMD EPYC), summing to 48 s.", "r²SCAN relaxation (12 atoms, 75 k-points, 6 steps): 14 s on 4 vCPUs (AMD EPYC).", "r²SCAN relaxation (120 atoms, 2×2×2 k-mesh, 5 steps): 95 s on 16 vCPUs (AMD EPYC).", "r²SCAN single point with band energies, 2 runs: 7 s (12 atoms, 75 k-points, bands at 142 k-points) and 69 s (120 atoms, 1 k-point, bands at 9 k-points) on 16 vCPUs (AMD EPYC).", "r²SCAN single point with band energies, 4 runs (12 atoms): from 5 s (10 k-points, bands at 6 k-points) to 9 s (75 k-points, bands at 15 k-points) on 4 vCPUs (AMD EPYC), summing to 29 s.", "The learned potential PET-MAD, relaxations of the shaken end members, with the choice of their supercell (120 atoms): 55 s on 4 vCPUs (AMD EPYC).", "HSE06 single point with band energies, 4 runs (12 atoms, bands at 6 k-points): from 13 s (45 k-points) to 21 s (10 k-points) on 16 vCPUs (AMD EPYC), summing to 67 s.", "icet and the learned potential PET-MAD, search for a special quasirandom structure, and its relaxation to start DFT from (120 atoms): 30 s on 4 vCPUs (Intel Xeon).", "r²SCAN+SOC single point with band energies, 2 runs (12 atoms, 10 k-points, bands at 6 k-points): 11 to 12 s each on 4 vCPUs (AMD EPYC).", "HSE06 single point with unfolded bands (120 atoms, 1 k-point, bands at 6 k-points): 82 min on 16 vCPUs (AMD EPYC).", "Together these used 23 vCPU-hours.", "Its runs, timed or not, include those on its pure end members."]}}